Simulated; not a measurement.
{"formula": "Ba2IrAuN", "space_group": "P4/mmm", "property": "plasma frequency and Fermi velocity", "method": {"name": "r²SCAN+rVV10", "program": "The DFT code and BoltzTraP2 26.3.1", "known_error": "In our tests on 28 metals, its plasma frequencies missed the measured ones by 13% in the median and were mostly too high, most of all in the magnets Fe and FeSn, at 1.7 and 2.6 times the measured."}, "notes": ["BoltzTraP2 interpolated the bands from 165 irreducible k-points. The sums over the Fermi surface are at 300 K, without spin–orbit coupling. The plasma frequency is Drude's, unscreened. All electrons are taken to have one mean free path λ, which isn't calculated. Correlations that make electrons heavier are left out."], "structure": {"cell": {"a": 5.722, "c": 3.76}, "sites": [["Ba", "2e", 0, 0.5, 0.5], ["Ir", "1a", 0, 0, 0], ["Au", "1c", 0.5, 0.5, 0], ["N", "1b", 0, 0, 0.5]], "relaxed_in": "r²SCAN+rVV10", "starting_structure": "a calculated one from the Open Quantum Materials Database"}, "values": {"plasma_frequency_eV": 4.56, "rms_fermi_velocity_1e5_m_per_s": 7.31, "resistivity_times_mean_free_path_1e-16_ohm_m2": 17.9, "lowest_plasma_frequency_eV": 3.59, "highest_plasma_frequency_eV": 6.06, "resistivity_times_mean_free_path_along_best_axis_1e-16_ohm_m2": 11.2, "resistivity_times_mean_free_path_along_worst_axis_1e-16_ohm_m2": 25.5}, "ground_state": {"method": "r²SCAN+rVV10", "program": "dft", "energy_above_hull_meV_per_atom": 0, "magnetic_order": "none"}, "notes_on_the_results": {"notes": ["The plasma frequency is 3.59 eV in the ab plane and 6.06 along c, with a root mean square of 4.56. On their own k-mesh, these sums have 0.37 states per eV and atom at the Fermi level.", "The resistivity times λ is 25.5 × 10⁻¹⁶ Ω m² in the ab plane and 11.2 along c, with a harmonic mean of 17.9."]}, "run_times": {"this_property": ["r²SCAN+rVV10 single point with band energies, 2 runs (5 atoms, 350 k-points): 15 s (bands at 165 k-points) and 17 s (bands at 70 k-points) on 4 vCPUs (AMD EPYC).", "r²SCAN+rVV10 single point with band energies (5 atoms, 350 k-points, bands at 320 k-points): 12 s on 16 vCPUs (AMD EPYC).", "BoltzTraP2, band interpolation and Boltzmann transport, 2 runs (5 atoms, 4 bands): 8 s (165 irreducible k-points) and 9 s (70 irreducible k-points) on 4 vCPUs (AMD EPYC).", "Together these used 6.5 vCPU-minutes."]}}